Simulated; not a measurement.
{"formula": "K2SiF6", "space_group": "Fm-3m", "property": "band gap", "method": {"name": "HSE06, without phonons or spin–orbit coupling, but for the values that name the coupling", "program": "dft"}, "structure": {"cell": {"a": 8.041}, "sites": [["K", "8c", 0.25, 0.25, 0.25], ["Si", "4a", 0, 0, 0], ["F", "24e", 0.2109, 0, 0]], "relaxed_in": "r²SCAN", "starting_structure": "a measured one from the Crystallography Open Database"}, "values": {"band_gap_eV": 9.91, "gap_type": "direct", "valence_top_at": "Γ", "conduction_bottom_at": "Γ", "least_direct_gap_eV": 9.91, "band_gap_with_spin_orbit_eV": 9.9}, "measured": ["The measured optical gap is 9.6 eV, at the exciton peak, at 7.3 K, by luminescence excitation spectroscopy, on a powder, taken here to be of the form with space group Fm-3m (Herm, thesis, 2025).", "A measured optical gap includes the effect of vibrations, which usually narrow it, by as much as 1 eV in the widest gaps. The exciton's binding lowers it too, and only some calculations include that. It can lie above a calculated one where the gap is indirect or forbidden, or where it is read from a Tauc plot, which depends on the kind of transition that is assumed."], "ground_state": {"method": "r²SCAN", "program": "dft", "energy_above_hull_meV_per_atom": 0, "band_gap_eV": 8.59, "magnetic_order": "none"}, "notes_on_the_results": {"notes": ["The gap with spin–orbit coupling is HSE06's, less the 0.01 eV that the coupling takes from the gap in r²SCAN on this structure."], "on_the_method": {"known_error": "In our tests on 19 halides to which it gave over 6 eV, HSE06 was 2 eV narrower than the measured gap on average."}}, "run_times": {"this_property": ["HSE06 single point (9 atoms, 4×4×4 k-mesh): 5 s on 16 vCPUs (AMD EPYC).", "r²SCAN+SOC single point with band energies (9 atoms, 4×4×4 k-mesh, with a search for the band edges over many further k-points): 4 s on 16 vCPUs (AMD EPYC).", "Together these used 2.4 vCPU-minutes.", "Of these, the runs added for a study of the band edges with spin–orbit coupling (methods run: r²SCAN+SOC) used 64 vCPU-seconds.", "A calculation may also rest on runs that weren't added for it."]}}